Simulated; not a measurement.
{"formula": "MgSn", "space_group": "R-3m", "property": "electron–phonon coupling and superconductivity", "method": {"name": "An attempt at harmonic phonons and their coupling to the electrons by linear response in PBEsol, with spin–orbit coupling", "program": "dft", "known_error": "In our tests on 11 heavy superconductors it gave 0.4 to 3.4 times the measured transition temperatures, and typically 0.8 times."}, "notes": ["The second relaxation has no spin–orbit coupling.", "It's in PBEsol since we don't run r²SCAN's linear response with spin–orbit coupling.", "The remaining notes are on the crystal's structure and ground state.", "r²SCAN puts grey tin, the reference for Sn, about 0.1 eV per atom too far below white tin, the metal (against the real difference in Mehl et al., arXiv:2010.07168). So a metal's formation energy can be about 0.1 eV too high for each Sn atom, as our fit to measured intermetallics also finds, with a wide scatter. That changes its energy above the hull only where elemental Sn is a competing phase."], "structure": {"cell": {"a": 3.527, "c": 13.363}, "sites": [["Mg", "3a", 0, 0, 0], ["Sn", "3b", 0, 0, 0.5]], "relaxed_in": "r²SCAN", "starting_structure": "a calculated one from the Alexandria database"}, "values": {"electron_phonon_coupling_lambda": null, "superconducting_temperature_K": null}, "ground_state": {"method": "r²SCAN", "program": "dft", "energy_above_hull_meV_per_atom": 104, "magnetic_order": "none"}, "notes_on_the_results": {"notes": ["No value is given. In PBEsol it has an imaginary harmonic phonon, of 4.4i meV at q = (0, 0.5, 1) in the reciprocal axes of the cell that is given. The crystal may distort, or be held by its atoms' own motion, or the functional may be wrong. A mode this small can also come from too few k-points. In that phonon, Sn has 70% of the atoms' mean square displacement and Mg 30%. That displacement is 72% in the plane of a and b and 28% along c. Of the mean square motion between Sn and its nearest neighbours (Mg), nearly all is across the bonds. For the linear response, the crystal was first relaxed again in PBEsol, where its volume is 1.7% smaller and its cell's proportions change by 7%."]}, "run_times": {"this_property": ["PBEsol single point (2 atoms, 196 k-points): 4 s on 4 vCPUs (Intel Xeon).", "PBEsol relaxation, 2 runs (2 atoms): 13 s (1,960 k-points, 6 steps) and 19 s (5,324 k-points, 5 steps) on 4 vCPUs (Intel Xeon).", "PBEsol+SOC DFPT electron–phonon coupling with its ground state, Boltzmann resistivity and Eliashberg equations, stopped early after an imaginary phonon (2 atoms, 972 k-points, 36-point q-mesh): 46 s on 60 vCPUs (Intel Xeon).", "Together these used 48 vCPU-minutes."]}}